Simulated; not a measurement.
{"material": "monolayer InSe on TiSe₂", "family": "contacts to monolayer semiconductors", "design": {"channel": "InSe", "contact": "TiSe2", "face": null}, "system": "monolayer InSe on TiSe₂", "channel": "InSe", "contact": "TiSe₂", "contact_structure": "1T", "contact_face": "(0001)", "method": "One unstrained sheet on a slab of the contact, relaxed in r²SCAN+rVV10 by our DFT code, with 0.1 eV of Gaussian smearing, from a structure that the learned potential PET-MAD had chosen and relaxed. The free sheet's HSE06 band edges, with spin–orbit shifts from r²SCAN in VASP, are placed by the electrostatic potential at the sheet's innermost atoms. The values are the cells' weighted mean.", "check_against_measurements": {"summary": "Against published spectra of 18 monolayers on clean conductors (such as those of Bruix et al.), hole barriers were 0.20 eV off (root mean square, and 0.64 at worst), and the change from one channel to another 0.13 eV off, while three monolayer transistors' electron barriers (Xing et al. and Liu et al.) were 0.16 to 0.63 eV under the calculated ones. The change from one contact to another is much less sure: in those spectra it was 0.23 eV off, no better than predicting no change (0.20), and in devices, mostly of thicker flakes that were calculated as one sheet, it was 0.34 eV off against 0.42, a gain that rests on one laboratory's series, with only 5 of 14 large calculated changes measured at half their size or more. One more measured contact gave no result, as its relaxation didn't settle. A later comparison, with one spectrum each of MoSSe, WSSe, PtTe₂, phosphorene, arsenene and PbI₂ (such as that of Sakano et al.), was worse: their hole barriers were 0.38 eV off (0.73 for phosphorene), and a change of channel 0.41 eV, against 0.73 for predicting none. Beyond those, only the dichalcogenides of Mo and W, PtSe₂, InSe and GaSe were compared. The other properties, the metallic compounds and most of the other contacts weren't.", "properties": {"electron barrier": {"bar": "missed, with an error of 0.23 eV in a change of contact in spectra, against 0.20 for predicting no change, though it met the bar in devices and, over all the spectra, for a change of channel", "least_change_taken_as_resolved": "0.45 eV"}, "hole barrier": {"bar": "missed, with an error of 0.23 eV in a change of contact in spectra, against 0.20 for predicting no change, though it met the bar in devices and, over all the spectra, for a change of channel", "least_change_taken_as_resolved": "0.45 eV"}}, "failed": {"a barrier's change between two contacts, against spectra": "an error in a change of 0.23 eV, against a bar of 0.40 and 0.20 for predicting no change, though it beat that against devices"}}, "limits": "This is an ideal, clean and static contact to an undoped sheet, unlike a metal that is evaporated straight onto one. The free sheet's edges are moved rigidly, which leaves out the contact's screening of the gap and the mixing of their states. Barriers read from transistors can be far lower. Only pure Fe, Co and Ni have spin, and no charge density wave is looked for. The sheet can shift one thin slab's work function by up to about 0.3 eV.", "definitions": "The electron barrier is the sheet's conduction edge less the Fermi level, and the hole barrier the Fermi level less its valence edge. The spacing is between the two facing planes of atoms. The work of separation parts the two without letting either relax.", "free_sheet": {"structure": "GaSe type", "lattice_A": [4.007, 4.007], "ionisation_energy_eV": 6.473, "electron_affinity_eV": 4.061}, "values": {"electron_barrier_eV": 1.317, "hole_barrier_eV": 1.095, "work_function_of_slab_underside_eV": 5.513, "vacuum_level_change_on_adding_sheet_eV": -0.124, "rigid_work_of_separation_J_per_m2": 0.233, "spacing_between_outer_planes_A": 3.402}, "cells": [{"contact_thickness": "2 layers", "contact_strains": [-0.003, -0.003], "area_A2": 97.34, "weight": 1, "values": {"electron_barrier_eV": 1.317, "hole_barrier_eV": 1.095, "work_function_of_slab_underside_eV": 5.513, "vacuum_level_change_on_adding_sheet_eV": -0.124, "rigid_work_of_separation_J_per_m2": 0.233, "spacing_between_outer_planes_A": 3.402}, "largest_force_eV_per_A": 0.01, "structure_from_learned_potential": {"cell_A": [[-2.004, 10.411, 0.0], [-8.014, -6.941, 0.0], [0.0, 0.0, 31.892]], "symbols": ["In", "In", "Se", "Se", "In", "In", "Se", "Se", "In", "In", "Se", "Se", "In", "In", "Se", "Se", "In", "In", "Se", "Se", "In", "In", "Se", "Se", "In", "In", "Se", "Se", "Se", "Se", "Se", "Se", "Se", "Se", "Se", "Se", "Se", "Ti", "Ti", "Ti", "Ti", "Ti", "Ti", "Ti", "Ti", "Ti", "Se", "Se", "Se", "Se", "Se", "Se", "Se", "Se", "Se", "Se", "Se", "Se", "Se", "Se", "Se", "Se", "Se", "Se", "Ti", "Ti", "Ti", "Ti", "Ti", "Ti", "Ti", "Ti", "Ti", "Se", "Se", "Se", "Se", "Se", "Se", "Se", "Se", "Se"], "positions_A": [[-12.084, 1.747, 23.599], [-12.091, 1.741, 20.801], [-12.068, 4.059, 24.888], [-12.067, 4.047, 19.513], [-14.079, 5.201, 23.603], [-14.07, 5.183, 20.807], [-14.082, 7.525, 24.872], [-14.073, 7.505, 19.562], [-10.07, 5.211, 23.585], [-10.063, 5.204, 20.783], [-10.068, 7.523, 24.876], [-10.058, 7.54, 19.543], [-12.073, 8.686, 23.599], [-12.07, 8.686, 20.807], [-12.075, 11.004, 24.876], [-12.089, 11.001, 19.539], [-6.07, 5.216, 23.591], [-6.074, 5.211, 20.792], [-6.064, 7.523, 24.892], [-6.071, 7.521, 19.511], [-8.061, 8.688, 23.603], [-8.053, 8.692, 20.805], [-8.074, 11.0, 24.892], [-8.059, 10.993, 19.508], [-10.069, 12.154, 23.585], [-10.062, 12.153, 20.783], [-10.073, 14.465, 24.877], [-10.067, 14.461, 19.5], [-1.331, 6.937, 16.142], [-4.003, 4.652, 16.128], [-0.688, 3.476, 16.138], [-6.682, 2.33, 16.173], [-3.353, 1.18, 16.165], [-0.006, 0.011, 16.174], [-6.017, -1.153, 16.178], [-4.665, 8.112, 16.17], [-7.346, 5.799, 16.173], [-2.004, 5.004, 14.592], [-4.68, 2.701, 14.627], [-1.343, 1.521, 14.63], [-7.336, 0.379, 14.638], [-4.01, -0.779, 14.652], [-2.663, 8.47, 14.635], [-6.688, -3.098, 14.641], [-5.353, 6.173, 14.628], [-8.018, 3.848, 14.643], [-8.002, -1.532, 13.097], [-2.68, 3.083, 13.091], [-7.35, -5.007, 13.11], [-5.343, 0.777, 13.11], [-2.011, -0.382, 13.11], [-8.678, 1.94, 13.111], [-4.682, -2.681, 13.11], [-3.345, 6.576, 13.093], [-6.022, 4.257, 13.106], [-1.336, 6.941, 10.055], [-4.007, 4.627, 10.055], [-0.668, 3.47, 10.055], [-6.679, 2.314, 10.055], [-3.339, 1.157, 10.055], [0.0, 0.0, 10.055], [-6.011, -1.157, 10.055], [-4.675, 8.097, 10.055], [-7.346, 5.784, 10.055], [-2.004, 5.013, 8.526], [-4.675, 2.699, 8.526], [-1.336, 1.542, 8.526], [-7.346, 0.386, 8.526], [-4.007, -0.771, 8.526], [-2.671, 8.483, 8.526], [-6.679, -3.085, 8.526], [-5.343, 6.169, 8.526], [-8.014, 3.856, 8.526], [-8.014, -1.542, 7.0], [-2.671, 3.085, 7.0], [-7.346, -5.013, 7.0], [-5.343, 0.771, 7.0], [-2.004, -0.386, 7.0], [-8.682, 1.928, 7.0], [-4.675, -2.699, 7.0], [-3.339, 6.555, 7.0], [-6.011, 4.242, 7.0]]}, "structure_after_dft": {"cell_A": [[-2.004, 10.411, 0.0], [-8.014, -6.941, 0.0], [0.0, 0.0, 31.892]], "symbols": ["In", "In", "Se", "Se", "In", "In", "Se", "Se", "In", "In", "Se", "Se", "In", "In", "Se", "Se", "In", "In", "Se", "Se", "In", "In", "Se", "Se", "In", "In", "Se", "Se", "Se", "Se", "Se", "Se", "Se", "Se", "Se", "Se", "Se", "Ti", "Ti", "Ti", "Ti", "Ti", "Ti", "Ti", "Ti", "Ti", "Se", "Se", "Se", "Se", "Se", "Se", "Se", "Se", "Se", "Se", "Se", "Se", "Se", "Se", "Se", "Se", "Se", "Se", "Ti", "Ti", "Ti", "Ti", "Ti", "Ti", "Ti", "Ti", "Ti", "Se", "Se", "Se", "Se", "Se", "Se", "Se", "Se", "Se"], "positions_A": [[-12.08, 1.742, 23.618], [-12.089, 1.742, 20.832], [-12.068, 4.055, 24.894], [-12.07, 4.049, 19.544], [-14.077, 5.202, 23.62], [-14.075, 5.191, 20.835], [-14.082, 7.523, 24.883], [-14.075, 7.512, 19.582], [-10.069, 5.208, 23.606], [-10.065, 5.206, 20.816], [-10.066, 7.519, 24.887], [-10.062, 7.539, 19.569], [-12.072, 8.683, 23.622], [-12.072, 8.686, 20.84], [-12.071, 11.001, 24.885], [-12.089, 10.999, 19.564], [-6.068, 5.214, 23.61], [-6.076, 5.213, 20.822], [-6.063, 7.521, 24.899], [-6.072, 7.525, 19.541], [-8.061, 8.685, 23.622], [-8.057, 8.691, 20.836], [-8.071, 10.998, 24.898], [-8.062, 10.993, 19.538], [-10.066, 12.152, 23.604], [-10.065, 12.155, 20.814], [-10.071, 14.462, 24.885], [-10.069, 14.463, 19.527], [-1.33, 6.931, 16.135], [-4.005, 4.639, 16.123], [-0.682, 3.467, 16.132], [-6.679, 2.32, 16.161], [-3.35, 1.167, 16.154], [-0.004, -0.0, 16.163], [-6.014, -1.162, 16.165], [-4.666, 8.102, 16.158], [-7.347, 5.79, 16.162], [-2.003, 5.014, 14.597], [-4.68, 2.71, 14.617], [-1.343, 1.536, 14.62], [-7.34, 0.391, 14.626], [-4.011, -0.768, 14.637], [-2.666, 8.483, 14.622], [-6.685, -3.084, 14.626], [-5.347, 6.182, 14.62], [-8.017, 3.862, 14.63], [-8.005, -1.54, 13.09], [-2.676, 3.079, 13.086], [-7.347, -5.014, 13.101], [-5.342, 0.77, 13.1], [-2.008, -0.387, 13.1], [-8.678, 1.933, 13.102], [-4.678, -2.691, 13.101], [-3.342, 6.565, 13.087], [-6.019, 4.248, 13.098], [-1.336, 6.941, 10.04], [-4.007, 4.627, 10.04], [-0.668, 3.47, 10.04], [-6.679, 2.314, 10.04], [-3.339, 1.157, 10.04], [0.0, 0.0, 10.04], [-6.011, -1.157, 10.04], [-4.675, 8.097, 10.04], [-7.346, 5.784, 10.04], [-2.004, 5.013, 8.517], [-4.675, 2.699, 8.517], [-1.336, 1.542, 8.517], [-7.346, 0.386, 8.517], [-4.007, -0.771, 8.517], [-2.671, 8.483, 8.517], [-6.679, -3.085, 8.517], [-5.343, 6.169, 8.517], [-8.014, 3.856, 8.517], [-8.014, -1.542, 6.985], [-2.671, 3.085, 6.985], [-7.346, -5.013, 6.985], [-5.343, 0.771, 6.985], [-2.004, -0.386, 6.985], [-8.682, 1.928, 6.985], [-4.675, -2.699, 6.985], [-3.339, 6.555, 6.985], [-6.011, 4.242, 6.985]]}}], "run_times": ["starting structure from the learned potential PET-MAD (82 atoms): 33 s on 16 vCPUs (Intel Xeon).", "r²SCAN+rVV10 relaxation in our DFT code (82 atoms): 641 s on 16 vCPUs (AMD EPYC).", "r²SCAN+rVV10 single point in our DFT code (82 atoms): 121 s on 60 vCPUs (AMD EPYC).", "r²SCAN+rVV10 single points on the whole and its two parts in our DFT code (82 atoms): 151 s on 16 vCPUs (AMD EPYC)."]}